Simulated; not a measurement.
{"step": "Ru(Me-amd)2(CO)2* → Ru(CH3NC(CH3)NCH2)(Me-amd)(CO)2* + H*", "covered_by": "CH3*, 4 in the cell, or 2.5 a nm²", "abbreviations": {"Me-amd": "N,N'-dimethylacetamidinate, C4H9N2"}, "face": "RuAl(100)", "about": "Part of a network of reactions for the thermal atomic layer deposition of RuAl on itself. The slab was cut from the crystal at rev-vdW-DF2's lattice (a = 2.993 Å), and is 8.8 Å thick, with its lowest 57% of atoms held and Al outermost. In rev-vdW-DF2 it had the lowest surface energy of 8 endings of 5 low-index faces that aren't polar, each in its smallest cell, at chemical potentials midway between those of the film's equilibria with its two neighbouring solids. In rev-vdW-DF2's tests of this slab with Cl, CO and an adatom, a finer k-mesh than the energies' moved an energy of adsorption by up to 0.02 eV (0.9%), a wider cell (where the site was the same) by 0.02 eV (0.9%), and more held layers by 0.02 eV (1.2%), where the percentages are of those energies' mean size.", "method": "Plane-wave PAW DFT in our DFT code. rev-vdW-DF2 made the structures and vibrations, from starts that learned potentials proposed, and r²SCAN+rVV10, optB88-vdW and RPBE are single points on those structures. optB88-vdW is close kin to rev-vdW-DF2, so their agreement shows little. RPBE has no dispersion, so it binds large fragments too weakly, to the slab and to each other. A star marks what is adsorbed. Energies are electronic, with no zero-point energy unless they say so. PET-MAD ran with D3 dispersion. The slab is Al72Ru54, with its lowest 72 atoms held, in a cell of 1.61 nm² by 30 Å, with a dipole correction. Its k-mesh is 2×2 shifted for structures and 3×3 for energies, which are extrapolated from a Gaussian smearing of 0.2 eV. Each energy had a search for lower electronic states. rev-vdW-DF2's also tested for a magnet, and the other methods have spin only where it found one. In a bond or a structure the slab's atoms are marked (s) and the layer's (l), and z is from the slab's highest atom under the layer alone. Atoms count as bonded within 1.22 times the sum of their covalent radii plus 0.1 Å, and hollows of different stacking aren't told apart. Wavenumbers are with the slab held still, so by the reduced mass the stretch of a bond to one of its atoms is too low, by up to about half where that atom is much the lighter. The layer is held still too, so the stretch of a heavy atom's bond to one of its light atoms can be several times too low. The layer's copies are spectators, and whatever the equation names is added to them. Every structure has that same count, which stay whole on the slab but are arranged anew, and its energy is taken against the layer alone, as its own search arranged it, which needn't be the lowest way. What is added can squeeze the spectators into the rest of a small cell, which can cost more than on a wide face at this coverage. Only a metal atom that is added, bare or in a complex, may bond to spectators, and not if one of its ligands is their like. Any other bond to one counts as another species, and so as another step. Whether such a layer would form, or last at a process's temperature, isn't tested here. Each reactant and product is at its lowest found, in a cell of its own with the whole layer. But Ru(Me-amd)2(CO)2* was sought by landing the free molecule, so a lower form may lie behind a barrier. A path may pass through such a form, and the values still count from the given one.", "the_layer_alone_in_rev-vdW-DF2": {"copies_by_their_bonds": {"C to 1 Al": 4}}, "search": "The learned potential PET-MAD began 18 scans and 40 guesses with the bonds half made, tried tops in 112 further arrangements of the spectators, and refined the lowest. Another search began from a low pose of Ru(Me-amd)2(CO)2* that DFT had relaxed. DFT tried only the lowest few paths, and a lower one may exist. Moves between sites, of the spectators too, are taken to be faster than the step.", "known_errors": ["Against 15 barriers of small molecules on Ru, Rh, Ir and NiAl, derived from measurements (three are those of functionals that match molecular beams, one of them RPBE), the mean absolute error was 0.41 eV (46% of the mean size) in rev-vdW-DF2, 0.50 (55%) in r²SCAN+rVV10, 0.35 (39%) in optB88-vdW and 0.16 (18%) in RPBE. On average rev-vdW-DF2 put the 7 from the gas 0.56 eV (77%) too low, the 5 splittings on the surface 0.29 eV (31%) too low and the 3 recombinations 0.28 eV (22%) too high. In rev-vdW-DF2, 29 differences between them of over 0.2 eV (0.87 on average) were 58% off, and 86% had the right sign. So rev-vdW-DF2 missed our pass mark (0.2 eV and 25%, with differences under 50% off and 85% right in sign). RPBE met it. Trends between faces are barely tested. No measured case had a halogen, a precursor or a large ligand, or was on Mo or a silicide.", "In all 26 whole reactions that were checked against tabulated enthalpies (of metal halides, carbonyls and RuO₄), all four methods put the way from the gaseous precursor to the film too far uphill, by a mean 1.6 to 1.9 eV a molecule (47% to 57% of the mean size). Their spread doesn't show this error, and how it's shared among the steps is unknown.", "That check is of clean faces. Among spectators only two values were checked, water's binding among O on Ru and CO's barrier to burning among O on Rh (with 0.44 of a layer, against the measured 0.5), and the mean absolute error was 0.18 eV (20% of the mean size) in rev-vdW-DF2, 0.33 (37%) in r²SCAN+rVV10, 0.18 (21%) in optB88-vdW and 0.27 (30%) in RPBE. These are too few for a pass.", "A lower arrangement may exist. A fragment that is no step's reactant has seldom had such a start.", "Of 161 random states and tops on covered faces, a search twice as long from another seed found one lower by over 0.1 eV for 29 (18%), by 1.12 eV at most, and only a higher one for 25. It found one for 1 of the 2 that had none.", "In 14 random cases with no spin in the narrower cells, VASP's r²SCAN+rVV10 gave the saddles' heights over their two ends within 0.008 eV of this program's on average (1.0% of their mean size), and 0.04 eV at worst."], "outcome": "The top is a saddle that was converged on DFT's forces, with a negative curvature along its mode. DFT relaxations from its two sides gave the structures before and after it. Those could stop at 0.05 eV/Å, so either may be a shelf and no true minimum.", "top_above_the_reactants_eV": {"covered": {"rev-vdW-DF2": 1.44, "r²SCAN+rVV10": 1.54, "optB88-vdW": 1.51, "RPBE": 1.58, "range": "0.14 eV, 9% of their mean size (0.10 eV without RPBE)"}, "clean": {"rev-vdW-DF2": 1.59, "r²SCAN+rVV10": 1.66, "optB88-vdW": 1.7, "RPBE": 1.6}}, "top_above_the_free_molecule_eV": {"covered": {"rev-vdW-DF2": -1.33, "r²SCAN+rVV10": -1.4, "optB88-vdW": -1.6, "RPBE": 1.34, "range": "2.94 eV, 207% of their mean size (0.27 eV without RPBE)", "signs": "differ, but only by RPBE's"}, "clean": {"rev-vdW-DF2": -0.6, "r²SCAN+rVV10": -0.57, "optB88-vdW": -0.73, "RPBE": 1.53}}, "rise_of_the_top_from_the_clean_face_eV": {"rev-vdW-DF2": -0.73, "r²SCAN+rVV10": -0.82, "optB88-vdW": -0.88, "RPBE": -0.2, "range": "0.68 eV, 103% of their mean size (0.15 eV without RPBE)", "signs": "agree"}, "rates": {"about": "By transition-state theory, at kT/h over the highest in free energy of the top and the two sides, with no tunnelling, diffusion or count of equivalent paths. Where two fragments meet, a constant is per site, and is to be multiplied by both coverages. The adsorbate's atoms vibrate harmonically on a rigid slab, with imaginary modes and those under 50 cm⁻¹ raised to that, which understates the entropy of what is loosely bound. They leave out the layer's own vibrations and the entropy of its arrangements. The products apart have no energy here, so no rise to them is counted.", "°C": [200, 300, 400], "forward": {"rev-vdW-DF2_zero_point_change_to_the_top_eV": -0.26, "rev-vdW-DF2_prefactor_over_the_top_at_300_°C_per_s": "1.5e+13", "log10_rate_constant_per_s": {"rev-vdW-DF2": [0.6, 2.8, 4.5], "r²SCAN+rVV10": [-0.6, 1.9, 3.7], "optB88-vdW": [-0.2, 2.2, 3.9], "RPBE": [-0.9, 1.6, 3.4], "range": [1.5, 1.2, 1.1], "range_without_RPBE": [1.2, 0.9, 0.8]}}, "from_the_gas": {"about": "Of an ideal gas that is trapped at every collision, and then either leaves or takes this step, on 15 sites a nm². It assumes a free way to where the path begins, which may be a ready hole in the layer, so the real chance may be orders of magnitude lower.", "collisions_per_site_and_s_at_10_Pa": [4500.0, 4100.0, 3700.0], "log10_chance_per_collision_if_the_way_in_is_free": {"rev-vdW-DF2": [0.0, 0.0, -0.1], "r²SCAN+rVV10": [0.0, 0.0, 0.0], "optB88-vdW": [0.0, 0.0, 0.0], "RPBE": [-23.1, -20.8, -19.2], "range": [23.1, 20.8, 19.2], "range_without_RPBE": [0.0, 0.0, 0.1]}}}, "in_rev-vdW-DF2": {"apart": {"Ru(Me-amd)2(CO)2*": "N to 1 Al (×2); O to 1 Al (×2); C to 1 Al"}, "along_the_path": {"before": {"eV_against_the_top_on_the_structures_mesh": -1.41, "parting_C17–H18_Å": 1.1, "bonded": "N to 1 Al (×2); O to 1 Al (×2); C to 1 Al"}, "top": {"eV_against_the_top_on_the_structures_mesh": 0.0, "parting_C17–H18_Å": 1.75, "bonded": "H to 1 Ru; N to 1 Al (×2); O to 1 Al (×2); C to 1 Al"}, "after": {"eV_against_the_top_on_the_structures_mesh": -1.08, "parting_C17–H18_Å": 2.42, "bonded": "C to 1 Al (×2); H to 1 Ru; N to 1 Al (×2); O to 1 Al (×2)"}}, "at_the_top": {"bonds_to_the_slab_Å": {"H18–Ru(s)": [1.85], "N21–Al(s)": [1.99], "N27–Al(s)": [2.08], "O33–Al(s)": [2.08], "C34–Al(s)": [2.04], "O35–Al(s)": [1.95]}, "own_bonds_Å": {"Ru1–N6": 2.06, "C2–N6": 1.45, "N6–C7": 1.34, "C7–C8": 1.5, "Ru1–N12": 2.19, "C7–N12": 1.33, "N12–C13": 1.45, "C17–N21": 1.4, "N21–C22": 1.33, "C22–C23": 1.5, "Ru1–N27": 2.27, "C22–N27": 1.41, "N27–C28": 1.49, "Ru1–C32": 1.8, "C32–O33": 1.21, "Ru1–C34": 1.92, "C34–O35": 1.28}, "bader_charge_e": -2.5, "bader_charges_e": {"Ru1": 0.97, "C2": 0.37, "N6": -1.11, "C7": 1.01, "C8": 0.01, "N12": -1.14, "C13": 0.35, "C17": 0.24, "N21": -1.4, "C22": 0.89, "C23": 0.02, "N27": -1.23, "C28": 0.3, "C32": 0.7, "O33": -1.31, "C34": 0.1, "O35": -1.28}, "work_function_eV": {"the_layer_alone": 4.22, "with_it": 3.52}, "wavenumbers_cm-1": "883i 41 49 56 67 75 86 97 99 110 114 133 143 150 167 176 184 188 201 204 220 228 254 266 274 291 298 316 344 369 379 385 401 443 456 484 516 536 540 551 571 580 583 589 611 762 784 795 800 892 935 938 967 990 1006 1009 1052 1075 1081 1086 1091 1113 1128 1138 1160 1193 1252 1295 1344 1351 1379 1391 1395 1400 1405 1413 1415 1419 1430 1435 1440 1446 1450 1456 1474 1484 1518 1691 2878 2884 2892 2900 2942 2945 2947 2950 2962 2980 2995 3015 3026 3051 3062 3063 3085", "to_the_nearest_spectators_Å": ["H16–H(l) 2.28", "H5–H(l) 3.15", "C17–C(l) 3.19"], "structure_Å": "Ru1 0.00 0.00 2.97; C2 2.37 -1.26 4.77; H3 2.56 -1.46 5.83; H4 3.03 -0.45 4.45; H5 2.65 -2.16 4.19; N6 0.99 -0.86 4.56; C7 -0.05 -1.63 4.94; C8 0.08 -2.85 5.79; H9 0.93 -2.78 6.48; H10 0.25 -3.73 5.14; H11 -0.84 -3.04 6.36; N12 -1.17 -1.20 4.38; C13 -2.38 -2.00 4.46; H14 -3.09 -1.68 3.70; H15 -2.87 -1.89 5.45; H16 -2.19 -3.08 4.29; C17 -4.74 -0.68 2.02; H18 -5.43 -0.57 0.42; H19 -5.34 -0.15 2.76; H20 -4.86 -1.77 2.02; N21 -3.45 -0.24 1.73; C22 -2.84 0.73 2.40; C23 -3.47 1.27 3.65; H24 -4.02 0.46 4.17; H25 -4.21 2.06 3.41; H26 -2.74 1.69 4.35; N27 -1.60 1.25 1.95; C28 -1.29 2.58 2.55; H29 -1.06 2.52 3.63; H30 -2.11 3.30 2.41; H31 -0.40 2.98 2.05; C32 1.41 0.85 2.25; O33 2.44 1.34 1.85; C34 -0.05 -1.30 1.55; O35 -0.90 -2.25 1.65; Ru(s) -5.58 -0.70 -1.42; Al(s) -3.34 -0.70 -0.20; Al(s) -1.35 1.34 -0.10; Al(s) 2.83 1.40 -0.19; Al(s) 0.77 -0.80 -0.25; Al(s) -1.31 -2.79 -0.17; H(l) -2.70 -4.27 2.42; H(l) 4.13 -4.27 2.39; C(l) -7.92 -0.91 1.98"}}, "notes": ["The two faces' tops are bound in unlike ways, so their difference includes a change of path."], "doubts": ["The barrier to getting through the layer from the gas has no estimate here, and may be what limits this step."], "run_times": ["a search for a fragment's layers with the learned potential PET-MAD (214 atoms): 13,337 s on 16 vCPUs (Intel Xeon).", "anneals by molecular dynamics, and relaxations with a learned potential, and not DFT (142 atoms): 139 s on one shared H100.", "relaxations with a learned potential, and not DFT (142 atoms): 1 s on one shared H100.", "rev-vdW-DF2 relaxation of a slab in our DFT code, 4 runs (142 atoms): 160 to 720 s each on 16 vCPUs (AMD EPYC, Intel Xeon).", "rev-vdW-DF2 single point on a slab in our DFT code, with a search for lower electronic states, 4 runs (142 to 177 atoms): 152 to 364 s each on 16 vCPUs (AMD EPYC, Intel Xeon).", "a search for a fragment's poses with the learned potential PET-MAD (161 atoms): 1,604 s on 16 vCPUs (AMD EPYC).", "a search for a step's saddles with the learned potential PET-MAD, 3 runs (161 to 177 atoms): 2,765 to 5,742 s each on 16 vCPUs (AMD EPYC, Intel Xeon).", "a search for a fragment's poses among spectators with the learned potential PET-MAD (177 atoms): 1,331 s on 16 vCPUs (AMD EPYC).", "rev-vdW-DF2 search for a saddle and its ends in our DFT code, with the learned potential PET-MAD choosing the steps, 2 runs (177 atoms): 1,396 to 2,258 s each on 16 vCPUs (AMD EPYC).", "r²SCAN+rVV10 single point on a slab in our DFT code, with a search for lower electronic states, 2 runs (142 to 177 atoms): 312 to 611 s each on 16 vCPUs (AMD EPYC, Intel Xeon).", "optB88-vdW single point on a slab in our DFT code, with a search for lower electronic states, 2 runs (142 to 177 atoms): 108 to 136 s each on 16 vCPUs (AMD EPYC).", "RPBE single point on a slab in our DFT code, with a search for lower electronic states, 2 runs (142 to 177 atoms): 81 to 85 s each on 16 vCPUs (AMD EPYC).", "rev-vdW-DF2 force constants of an adsorbate by finite differences in our DFT code, 6 runs (177 atoms): 899 to 1,934 s each on 16 vCPUs (AMD EPYC, Intel Xeon)."]}